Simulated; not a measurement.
{"formula": "CaYAuSe3", "space_group": "P2_1/m", "property": "point defect", "of": {"defect": "Se vacancy", "site": ["Se", "2e", 0.6848, 0.25, 0.471]}, "method": {"name": "r²SCAN supercell at one k-point, searched from several starting structures in PBEsol, corrected for its size, and set against HSE06's band edges", "program": "VASP 6.6.1, with our DFT code for the band edges and the permittivity, and pydefect 0.10.1 for the correction", "known_error": "Seven anion vacancies' levels were 0.6 eV from measured ones on average; formation energies were 0.5 eV off for Schottky and Frenkel pairs, nearly all in halides, and a like calculation of neutral oxygen vacancies was 0.8 eV off; those tests had no host whose gap r²SCAN closes."}, "caution": "Some of these results are doubtful; see the notes after them.", "structure": {"cell": {"a": 7.843, "b": 4.037, "c": 9.672, "beta": 104.92}, "sites": [["Ca", "2e", 0.2387, 0.25, 0.2826], ["Y", "2e", 0.6873, 0.25, 0.1706], ["Au", "2e", 0.1204, 0.25, 0.5777], ["Se", "2e", 0.0547, 0.25, 0.8313], ["Se", "2e", 0.5824, 0.25, 0.8619], ["Se", "2e", 0.6848, 0.25, 0.471]], "relaxed_in": "r²SCAN", "starting_structure": "a calculated one from the Open Quantum Materials Database"}, "values": {"host_band_gap_eV": 0.47, "stable_charges": [0], "further_charges_may_be_stable": true, "transition_levels": [], "formation_energy_with_fermi_level_at_valence_band_top_eV": {"+2": 1.42, "+1": 1.68, "0": 1.26}, "formation_energy_with_fermi_level_in_mid_gap_eV": 1.26, "growth_for_these_energies": {"favours_the_defect": "most", "chemical_potentials_from_elements_at_0_K_eV": {"Se": -0.26}, "in_equilibrium_with": ["the phases into which the crystal would decompose, in its place", "elemental Au", "solid AuSe from the Materials Project"]}}, "ground_state": {"method": "r²SCAN", "program": "our DFT code", "energy_above_hull_meV_per_atom": 67, "magnetic_order": "none"}, "notes_on_the_results": {"notes": ["Charges from +2 to 0 were calculated, in a supercell of 48 atoms whose images lie 10.8 Å apart. There, at one mean-value k-point, away from Γ, VASP relaxed eight defect structures with PBEsol, and then, with r²SCAN, the best at each charge that the defect held. A relaxation stops, often at its first step in the second functional, once it is predicted to gain under 4 meV more in the first or 8 meV in the second, and that gain is counted. One that runs out of steps may have up to 50 meV left. The size correction (after Kumagai and Oba) uses a static permittivity taken as 14 to 62 by axis. In our DFT code's perturbation theory with r²SCAN a polar vibration is too near zero in frequency to fix the permittivity, and that vibration is taken as real and very soft. That functional gives this crystal next to no gap, so the permittivity is a rough one, from a coarse k-mesh that avoids the points of high symmetry. Of three sites it is on the one that is lowest at a charge of +2, by 0.75 and 0.90 eV in PBEsol. Its other charges were started only there, and on another site its levels may differ.", "Aligned by the mean electrostatic potential, HSE06's valence-band top lies 0.28 eV below r²SCAN's, and its conduction-band bottom 0.18 eV above r²SCAN's, whose gap is 0.01 eV with the supercell's settings. Since its bands meet or nearly do, r²SCAN's edges needn't be the same states as HSE06's, so whatever rests on them is rough. Spin–orbit coupling is left out, and may narrow that gap by up to a few tenths of an eV. Unless it is said below, a deep level stays put while those edges move, so its depth changes by that edge's shift.", "The defect is neutral at every Fermi level, with no level in the gap. No positive state was found to be stable in the gap (though the crossing (+2/0) lies only 0.08 eV inside the valence band).", "At a charge of 0, its 2 nearest Au (at first 2.65 Å away) move about 0.3 Å inwards, its nearest Y (at first 2.91 Å away) moves about 0.05 Å outwards, and its 2 nearest Ca (at first 3.06 Å away) move about 0.1 Å outwards.", "At a charge of +2 it or the atoms near it can rearrange, but the best such structure that was found misses being stable by 0.16 eV where it comes nearest: its 2 nearest Au (at first 2.65 Å away) move about 0.5 Å outwards, its nearest Y (at first 2.91 Å away) moves about 0.3 Å outwards, and its 2 nearest Ca (at first 3.06 Å away) move about 0.2 Å outwards.", "These energies put the crystal 67 meV per atom above its competing phases of other formulas, so it is taken as level with them, which narrows the chemical potentials' range or fixes them.", "No run was made at a negative charge, since the search stops where PBEsol shows no level of the defect's own for more electrons, so such a state isn't ruled out. Not every starting structure settled in the search for a distortion that traps an electron at a charge of +2, so a lower state at a charge of +1 may have been missed.", "No growth is in equilibrium with so unstable a crystal. Its own atoms' chemical potentials are on average 0.07 eV higher than those that are used, and one element's may be many times that, which would shift the formation energies, but not the levels.", "At a charge of +1, where it isn't stable, the last carriers may be the band's own, which only so small a cell holds near the defect.", "The remaining notes are on the crystal's structure and ground state.", "The ground state's bands, in r²SCAN, touch or overlap only slightly, and that functional can close a real gap."]}, "run_times": {"this_property": ["Our DFT code, r²SCAN single point (12 atoms, 36 k-points): 16 s on 4 vCPUs (Intel Xeon).", "Our DFT code, HSE06 single point with band energies, 2 runs (12 atoms, 48 k-points): 2.0 min (bands at 2 k-points) and 2.2 min (bands at 5 k-points) on 16 vCPUs (AMD EPYC).", "Our DFT code, r²SCAN single point with band energies (12 atoms, 72 k-points, bands at 4 k-points): 19 s on 4 vCPUs (Intel Xeon).", "Our DFT code, r²SCAN DFPT permittivity and Born charges with their ground state (12 atoms, 30 k-points): 2.9 min on 16 vCPUs (AMD EPYC).", "Our DFT code, r²SCAN DFPT Γ-point phonons with their ground state (12 atoms, 30 k-points): 13 min on 16 vCPUs (AMD EPYC).", "pydefect, finite-size charge corrections, 8 runs: 2 s each on 4 vCPUs (AMD EPYC), summing to 16 s.", "Its runs, timed or not, include those on the perfect crystal, and any on an element, but not those behind its hull of competing phases."]}}